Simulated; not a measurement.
{"formula": "MnPd5Cu6", "space_group": "Immm", "property": "orbital make-up of the electronic states", "method": {"name": "r²SCAN, with Löwdin's projections of the states", "program": "our DFT code", "known_error": "In our tests on 61 crystals, our DFT code and VASP agreed within 0.05 eV on a centre and 1 point on a share nine times in ten, but another choice of orbitals often changes a share by 10 to 60% of itself, and typically moves a centre by 0.1 eV, or by 0.3 for an early metal's d and 0.7 for a metal's p."}, "notes": ["Our DFT code projects the states on free atoms' orbitals, made orthogonal by Löwdin's method, and our own script averages over energy, so counts and shares are approximate.", "A shell's centre is the mean energy of the middle 80% of its filled states, over all its element's atoms, and its marks are the means around their 10% and 90% points. Its count includes its share of the bonds, so a formally empty shell has one too.", "Energies are from the Fermi level, and states are counted down to −12 eV. A shell may have gaps between its marks, so its centre is a mean and needn't be a level. Weight in a distant band can pull a mark far out, and the centre too.", "Densities of states are of both spins, and are converged to about 5%, except beside narrow peaks and in dips. Those at the Fermi level are averaged over about 0.1 eV, so beside a steep edge they take in its tail.", "The remaining notes are on the crystal's structure and ground state.", "r²SCAN can give a metal moments that are too large, or that the real one lacks, and can choose the wrong order."], "caution": "Some of these results are doubtful; see the notes after them.", "values": {"filled_shells": {"Mn 3d": {"electrons_per_atom": 5.4, "centre_eV": -3.3, "lower_mark_eV": -4.9, "upper_mark_eV": -1.5}, "Pd 4d": {"electrons_per_atom": 9.5, "centre_eV": -2.78, "lower_mark_eV": -4.8, "upper_mark_eV": -0.8}, "Cu 3d": {"electrons_per_atom": 9.8, "centre_eV": -2.39, "lower_mark_eV": -4.1, "upper_mark_eV": -1.1}}, "states_at_the_fermi_level_per_eV_per_atom": 0.29, "mean_states_per_eV_per_atom_in_ranges_from_the_fermi_level": {"−1.5 to 0 eV": 1.52, "−0.3 to 0 eV": 0.37, "0 to 0.3 eV": 0.28, "0 to 1.5 eV": 0.31}, "shares_at_the_fermi_level_percent": {"Pd 4d": 30, "Cu 3d": 21, "Mn 3d": 4, "the rest": 45}, "states_at_the_fermi_level_per_eV_per_atom_of_its_element": {"Mn 3d": 0.14, "Pd 4d": 0.21, "Cu 3d": 0.12}}, "structure": {"cell": {"a": 3.945, "b": 6.823, "c": 11.833}, "sites": [["Mn", "2a", 0, 0, 0], ["Pd", "2d", 0.5, 0, 0.5], ["Pd", "4i", 0, 0, 0.3305], ["Pd", "4j", 0.5, 0, 0.1591], ["Cu", "4h", 0, 0.2423, 0.5], ["Cu", "8l", 0, 0.2537, 0.1677]], "relaxed_in": "r²SCAN", "starting_structure": "a calculated one from the Alexandria database"}, "ground_state": {"method": "r²SCAN", "program": "our DFT code", "energy_above_hull_meV_per_atom": 44, "magnetic_order": "antiferromagnetic"}, "notes_on_the_results": {"notes": ["Within 1.5 eV of the Fermi level the density of states, per eV and atom and averaged over about 0.1 eV, is highest (2.97) at −1.45 eV. Within 1.5 eV of the Fermi level it is lowest (0.28) at +0.20 eV.", "The rest of the states lies in shells that aren't named, such as most elements' outer s, or in no orbital, as between the atoms. At the Fermi level it is so large that the named shells are a poor description. Most metals' empty p shells aren't projected on, so their neighbours' counts and shares take in part of that weight."]}, "run_times": {"this_property": ["Our DFT code, r²SCAN single point with density of states (24 atoms, 135 k-points, 1,020-point k-mesh for the density of states, spin-polarised): 3.7 min on 16 vCPUs (Intel Xeon)."]}}